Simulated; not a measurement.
{"formula": "Ca2Pt3Ga4Si", "space_group": "P-4m2", "property": "plasma frequency and Fermi velocity", "method": {"name": "r²SCAN", "program": "The DFT code and BoltzTraP2 26.3.1", "known_error": "In our tests on 28 metals, its plasma frequencies missed the measured ones by 13% in the median and were mostly too high, most of all in the magnets Fe and FeSn, at 1.7 and 2.6 times the measured."}, "notes": ["BoltzTraP2 interpolated the bands from 276 irreducible k-points. The sums over the Fermi surface are at 300 K, without spin–orbit coupling. The plasma frequency is Drude's, unscreened. All electrons are taken to have one mean free path λ, which isn't calculated. Correlations that make electrons heavier are left out."], "structure": {"cell": {"a": 4.125, "c": 10.906}, "sites": [["Ca", "2g", 0, 0.5, 0.2479], ["Pt", "1a", 0, 0, 0], ["Pt", "2g", 0, 0.5, 0.6341], ["Ga", "1c", 0.5, 0.5, 0.5], ["Ga", "1d", 0, 0, 0.5], ["Ga", "2g", 0, 0.5, 0.8624], ["Si", "1b", 0.5, 0.5, 0]], "relaxed_in": "r²SCAN", "starting_structure": "a calculated one from the Alexandria database"}, "values": {"plasma_frequency_eV": 5.06, "rms_fermi_velocity_1e5_m_per_s": 7.01, "resistivity_times_mean_free_path_1e-16_ohm_m2": 13.8, "lowest_plasma_frequency_eV": 3.02, "highest_plasma_frequency_eV": 5.82, "resistivity_times_mean_free_path_along_best_axis_1e-16_ohm_m2": 10.4, "resistivity_times_mean_free_path_along_worst_axis_1e-16_ohm_m2": 40.3}, "ground_state": {"method": "r²SCAN", "program": "dft", "energy_above_hull_meV_per_atom": 86, "magnetic_order": "none"}, "notes_on_the_results": {"notes": ["The plasma frequency is 5.82 eV in the ab plane and 3.02 along c, with a root mean square of 5.06. On their own k-mesh, these sums have 0.37 states per eV and atom at the Fermi level.", "The resistivity times λ is 10.4 × 10⁻¹⁶ Ω m² in the ab plane and 40.3 along c, with a harmonic mean of 13.8."]}, "run_times": {"this_property": ["r²SCAN single point with band energies (10 atoms, 256 k-points, bands at 50 k-points): 23 s on 4 vCPUs (AMD EPYC).", "r²SCAN single point with band energies, 4 runs (10 atoms, 256 k-points): from 11 s (bands at 126 k-points) to 32 s (bands at 320 k-points) on 16 vCPUs, summing to 77 s.", "BoltzTraP2, band interpolation and Boltzmann transport, 3 runs (10 atoms, 7 bands): from 6 s (50 irreducible k-points) to 8 s (276 irreducible k-points) on 4 vCPUs (AMD EPYC), summing to 20 s.", "Together these used 23 vCPU-minutes."]}}